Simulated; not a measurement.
{"formula": "CuSbSe2", "space_group": "Pnma", "property": "Seebeck coefficient against doping and temperature", "of": {"carriers": "electrons"}, "method": {"name": "Boltzmann equation at a constant relaxation time, on r²SCAN's bands with spin–orbit coupling and without rVV10", "program": "The DFT code and BoltzTraP2 26.3.1", "known_error": "In our tests on 18 doped crystals with gaps under 1 eV in r²SCAN, it missed 76 measured coefficients by 24 μV/K in the median, and nine in ten by under 100. Our checks add no k-points between the lines that a note describes, so a value can occasionally be off by several times what they show, above all where many bands cross near an edge, as in a supercell."}, "notes": ["The undoped values hang on the gap, and the coefficient above all on the assumption that electrons and holes have the same relaxation time. At 300 K they hold only for a perfect crystal, since a real one's defects can outnumber so few carriers.", "Each mass is that of one parabolic band with as many electrons and the same conductivity or Seebeck coefficient. Those are of the electrons alone, and count the undoped crystal's own among them.", "The values without an axis are for grains of all orientations side by side.", "While one sign of carrier conducts, the coefficient depends on how the relaxation time changes with energy, and not on its length. The second set of values has scattering in proportion to the density of states, which in doped crystals missed measurements by more, nearly always falling short, and sometimes had the wrong sign.", "The highest power factor is sought among the dopings of 10¹⁷ to 10²¹ per cm³ that give the coefficient the carriers' own sign, and leave the Fermi level within 0.5 eV of the gap.", "Doping only moves the Fermi level in the static crystal's bands, which is crude at 10²¹ per cm³. Phonon drag and polarons are left out, and whether the crystal can be so doped or so heated isn't calculated.", "The remaining notes are on the crystal's structure and ground state.", "r²SCAN+rVV10 puts Cu's and Ag's filled d levels too high, so such a compound's gap is typically 0.6 to 1.1 eV too narrow, and can close."], "caution": "Some of these results are doubtful; see the notes after them.", "values": {"net_doping_per_cm3": [1e+18, 1e+19, 1e+20, 1e+21], "seebeck_coefficient_microvolt_per_K": {"300 K": [-582, -385, -204, -71], "600 K": [-637, -488, -294, -117], "900 K": [-313, -433, -335, -147]}, "seebeck_coefficient_with_scattering_by_density_of_states_microvolt_per_K": {"300 K": [-498, -303, -130, -52], "600 K": [-579, -415, -227, -86], "900 K": [-336, -405, -284, -117]}, "seebeck_coefficient_by_axis_microvolt_per_K": {"a": {"300 K": [-572, -376, -196, -70], "600 K": [-639, -485, -292, -126], "900 K": [-370, -458, -344, -161]}, "b": {"300 K": [-612, -415, -230, -77], "600 K": [-652, -504, -308, -115], "900 K": [-302, -431, -337, -138]}, "c": {"300 K": [-542, -346, -160, -30], "600 K": [-573, -435, -242, -89], "900 K": [-182, -357, -298, -133]}}, "conductivity_over_relaxation_time_1e18_per_ohm_m_s": {"300 K": [0.055, 0.55, 5.4, 47], "600 K": [0.056, 0.5, 4.9, 44], "900 K": [0.37, 0.61, 4.4, 40]}, "conductivity_over_relaxation_time_by_axis_1e18_per_ohm_m_s": {"a": {"300 K": [0.068, 0.68, 6.5, 52], "600 K": [0.065, 0.58, 5.7, 50], "900 K": [0.42, 0.72, 5.3, 49]}, "b": {"300 K": [0.063, 0.64, 6.8, 78], "600 K": [0.08, 0.71, 7.2, 70], "900 K": [0.56, 0.92, 6.7, 62]}, "c": {"300 K": [0.032, 0.32, 2.8, 12], "600 K": [0.023, 0.2, 1.8, 11], "900 K": [0.13, 0.2, 1.4, 10]}}, "undoped_seebeck_coefficient_microvolt_per_K": {"300 K": -743, "600 K": -414, "900 K": -285}, "undoped_seebeck_coefficient_with_scattering_by_density_of_states_microvolt_per_K": {"300 K": -918, "600 K": -459, "900 K": -317}, "undoped_seebeck_coefficient_by_axis_microvolt_per_K": {"a": {"300 K": -725, "600 K": -447, "900 K": -347}, "b": {"300 K": -750, "600 K": -423, "900 K": -273}, "c": {"300 K": -767, "600 K": -295, "900 K": -148}}, "undoped_conductivity_over_relaxation_time_1e18_per_ohm_m_s": {"300 K": 8.9e-06, "600 K": 0.021, "900 K": 0.36}, "undoped_conductivity_over_relaxation_time_by_axis_1e18_per_ohm_m_s": {"a": {"300 K": 1.1e-05, "600 K": 0.024, "900 K": 0.4}, "b": {"300 K": 1e-05, "600 K": 0.03, "900 K": 0.54}, "c": {"300 K": 5.2e-06, "600 K": 0.0091, "900 K": 0.13}}, "undoped_carriers_of_each_sign_per_cm3": {"300 K": 130000000000000.0, "600 K": 3.3e+17, "900 K": 6e+18}, "fermi_level_above_the_conduction_band_bottom_eV": {"300 K": [-0.1, -0.04, 0.03, 0.16], "600 K": [-0.27, -0.15, -0.03, 0.14], "900 K": [-0.32, -0.27, -0.1, 0.12]}, "conductivity_mass_in_electron_masses": {"300 K": [0.52, 0.52, 0.52, 0.6], "600 K": [0.57, 0.57, 0.58, 0.64], "900 K": [0.63, 0.63, 0.64, 0.7]}, "seebeck_mass_in_electron_masses": {"300 K": [2.0, 2.0, 2.1, 2.4], "600 K": [2.2, 2.2, 2.2, 2.2], "900 K": [2.1, 2.1, 2.1, 2.0]}, "highest_power_factor_over_relaxation_time_1e10_W_per_m_K2_s": {"300 K": 29, "600 K": 65, "900 K": 89}, "doping_at_that_power_factor_per_cm3": {"300 K": 4e+20, "600 K": 6e+20, "900 K": 7e+20}, "seebeck_coefficient_at_that_power_factor_microvolt_per_K": {"300 K": -113, "600 K": -159, "900 K": -175}, "gap_of_these_bands_eV": 0.69}, "structure": {"cell": {"a": 6.347, "b": 3.969, "c": 14.923}, "sites": [["Cu", "4c", 0.2462, 0.25, 0.1716], ["Sb", "4c", 0.2749, 0.25, 0.9404], ["Se", "4c", 0.1213, 0.25, 0.3236], ["Se", "4c", 0.3756, 0.25, 0.5972]], "relaxed_in": "r²SCAN+rVV10", "starting_structure": "a calculated one from the Materials Project"}, "ground_state": {"method": "r²SCAN+rVV10", "program": "dft", "energy_above_hull_meV_per_atom": 0, "magnetic_order": "none"}, "notes_on_the_results": {"notes": ["The undoped crystal's own electrons and holes change the coefficient by 10 μV/K or more up to 10¹⁸ per cm³ at 600 K and up to 10¹⁹ at 900 K, and the second set's often at heavier doping and lower temperature too. Those values hang on the gap, and on giving electrons and holes the same relaxation time. r²SCAN usually makes a gap too narrow.", "The bands have a gap of 0.69 eV, against a gap of 0.72 eV without spin–orbit coupling.", "The sums count the calculated bands' states within 1.2 eV of the band edges, with BoltzTraP2's limit on the Fermi function's argument (fd._FD_XMAX) set to 60. For the second set, our script finds the mean squared velocity at each energy in bins of 0.005 meV, on up to eight randomly shifted k-meshes.", "BoltzTraP2 interpolated the bands from 1,290 k-points that symmetry leaves distinct, and misses further points near the edges by about 1 meV. The crystal's lattice planes lie up to 14.9 Å apart, so each k-point near a band edge was put on a line of 16 across the zone, at right angles to those planes. As a check, the sums were repeated with lines of half as many, and with a Fourier series that is smoother from one line to the next, each time with other random shifts. That changes the given tables of Seebeck coefficients and conductivities by 4% or less, with a coefficient's size taken as at least 86 μV/K and at most 500."]}, "run_times": {"this_property": ["r²SCAN single point, 2 runs (16 atoms): 11 s (24 k-points) and 31 s (112 k-points) on 4 vCPUs (AMD EPYC).", "r²SCAN single point with band energies, 3 runs (16 atoms, 72 k-points): from 9 s (bands at 32 k-points) to 17 s (bands at 95 k-points) on 16 vCPUs (AMD EPYC), summing to 36 s.", "r²SCAN single point with band energies (16 atoms, 72 k-points, bands at 6 k-points): 22 s on 4 vCPUs (AMD EPYC).", "r²SCAN+SOC single point with band energies (16 atoms, 48 k-points, bands at 32 k-points): 1.9 min on 4 vCPUs (Intel Xeon 6975P-C).", "r²SCAN+SOC single point with band energies, 2 runs (16 atoms, 48 k-points): 47 s (bands at 69 k-points) and 1.8 min (bands at 140 k-points) on 16 vCPUs (AMD EPYC).", "r²SCAN+SOC single point with band energies, 2 runs (16 atoms, 48 k-points, bands at 126 k-points): 5 s each on one H100 GPU.", "r²SCAN+SOC single point with band energies, 6 runs (16 atoms, 48 k-points): from 3.7 min to 5.8 min (both of those: bands at 140 k-points) on 16 vCPUs (Intel Xeon), summing to 26 min.", "BoltzTraP2, band interpolation and Boltzmann transport, 3 runs (16 atoms, 18 bands): from 27 s (730 irreducible k-points) to 43 s (1,290 irreducible k-points) on 4 vCPUs (AMD EPYC), summing to 1.7 min.", "Together these used 8.0 vCPU-hours and 11 s of an H100."]}}